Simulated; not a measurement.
{"material": "amorphous Co₆₇P₁₈Ti₁₀B₅", "nominal_atomic_percent": {"B": 5.0, "Co": 67.0, "P": 18.0, "Ti": 10.0}, "how_its_cells_were_made": "The learned potential PET-OMat-S 1.0 cooled 4 melts of about 100 atoms (starting temperature 2600 to 2800 K) at 70 to 76 K/ps, with its pressure corrected to DFT's, to 45% of their starting temperature, and then to 300 K in a few ps. VASP, in r²SCAN at one k-point, with collinear spin from a ferromagnetic start, then relaxed each glass's atoms and volume at 0 K. So fast a quench leaves more disorder than a real glass has, and the composition may really crystallise or unmix.", "cell": "Number 2 of 4. One cell's values scatter about the glass's.", "atoms_in_the_cell": {"B": 5, "Co": 67, "P": 18, "Ti": 10}, "structure": {"method": "A learned potential's quench, relaxed in r²SCAN by VASP.", "cubic_cell_side_angstrom": 10.364, "positions_angstrom": {"B": [[8.63, 6.39, 1.25], [1.32, 0.94, 2.85], [3.12, 6.05, 0.61], [8.69, 3.55, 0.26], [6.14, 2.16, 2.21]], "Co": [[7.31, 0.44, 2.26], [0.8, 9.32, 3.23], [6.9, 4.88, 4.28], [1.38, 0.69, 9.36], [4.82, 0.64, 1.58], [9.65, 2.66, 5.23], [6.28, 5.61, 8.82], [5.04, 1.63, 9.01], [3.09, 4.51, 2.04], [2.44, 8.64, 5.16], [4.88, 5.2, 0.51], [8.34, 0.46, 5.86], [7.83, 0.81, 8.32], [9.63, 5.99, 8.05], [7.77, 5.14, 6.62], [1.25, 5.66, 1.17], [6.26, 9.43, 0.39], [2.19, 7.92, 0.05], [4.67, 2.91, 0.95], [7.76, 2.72, 6.5], [4.3, 7.29, 6.7], [7.4, 2.29, 4.03], [9.03, 4.35, 3.86], [6.88, 9.09, 6.9], [3.79, 2.62, 5.33], [10.08, 7.06, 2.62], [1.64, 4.82, 7.71], [3.5, 6.34, 8.93], [3.21, 10.04, 3.41], [2.32, 6.07, 5.47], [0.06, 4.39, 9.76], [0.07, 9.33, 5.66], [0.97, 5.22, 3.53], [9.99, 7.2, 10.3], [5.28, 3.6, 7.37], [1.87, 9.98, 7.2], [5.02, 9.22, 5.1], [1.5, 0.99, 4.93], [7.06, 2.21, 0.36], [6.75, 6.93, 0.65], [7.68, 3.44, 8.66], [9.58, 4.73, 1.68], [3.07, 2.08, 2.87], [5.2, 1.13, 3.84], [9.53, 2.03, 9.7], [4.57, 7.48, 0.56], [8.83, 2.48, 2.04], [4.32, 9.82, 7.32], [8.06, 7.72, 8.84], [9.72, 3.69, 7.44], [10.12, 0.52, 1.39], [6.43, 7.12, 4.99], [2.16, 0.19, 1.22], [1.39, 3.44, 5.78], [5.19, 6.06, 2.81], [0.68, 2.87, 3.29], [8.77, 7.38, 6.24], [8.29, 5.42, 9.93], [8.52, 8.67, 4.09], [9.73, 9.68, 9.42], [10.19, 5.4, 5.74], [5.03, 3.58, 3.25], [7.76, 6.63, 3.07], [5.49, 7.95, 8.84], [4.63, 5.11, 5.23], [3.9, 9.86, 9.78], [2.74, 4.09, 9.96]], "P": [[4.19, 7.23, 4.51], [5.98, 10.08, 8.66], [0.57, 7.37, 4.66], [5.89, 3.26, 5.33], [0.56, 8.86, 1.06], [6.91, 10.16, 4.42], [1.05, 2.83, 8.67], [3.72, 9.12, 1.51], [3.71, 5.07, 7.2], [5.69, 3.64, 9.56], [6.56, 6.94, 7.16], [2.82, 4.19, 4.18], [9.05, 9.32, 7.39], [1.33, 6.15, 9.38], [8.24, 0.41, 0.18], [3.28, 1.6, 10.31], [3.06, 8.41, 8.35], [3.55, 0.44, 5.5]], "Ti": [[5.8, 8.55, 2.78], [3.08, 1.94, 7.55], [5.93, 1.11, 6.46], [6.99, 4.43, 1.74], [2.52, 7.25, 2.7], [8.47, 8.67, 1.44], [10.32, 1.19, 7.15], [1.14, 2.66, 1.0], [1.01, 7.5, 7.27], [9.48, 0.69, 3.8]]}}, "density": {"method": "The volume that VASP's r²SCAN gave after the learned potential's quench.", "known_error": "Against 31 measured amorphous metals it was 3% high on average, and its root-mean-square error in a change was 9%.", "g_per_cm3": 7.52}}